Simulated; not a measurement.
{"formula": "MoRu5Ga4", "space_group": "P4/mmm", "property": "plasma frequency and Fermi velocity", "method": {"name": "r²SCAN", "program": "The DFT code and BoltzTraP2 26.3.1", "known_error": "In our tests on 28 metals, its plasma frequencies missed the measured ones by 13% in the median and were mostly too high, most of all in the magnets Fe and FeSn, at 1.7 and 2.6 times the measured."}, "notes": ["BoltzTraP2 interpolated the bands from 387 irreducible k-points. The sums over the Fermi surface are at 300 K, without spin–orbit coupling. The plasma frequency is Drude's, unscreened. All electrons are taken to have one mean free path λ, which isn't calculated. Correlations that make electrons heavier are left out."], "values": {"plasma_frequency_eV": 5.55, "rms_fermi_velocity_1e5_m_per_s": 4.43, "resistivity_times_mean_free_path_1e-16_ohm_m2": 8.82, "lowest_plasma_frequency_eV": 3.33, "highest_plasma_frequency_eV": 6.37, "resistivity_times_mean_free_path_along_best_axis_1e-16_ohm_m2": 6.71, "resistivity_times_mean_free_path_along_worst_axis_1e-16_ohm_m2": 23.9}, "structure": {"cell": {"a": 3.006, "c": 15.177}, "sites": [["Mo", "1a", 0, 0, 0], ["Ru", "1d", 0.5, 0.5, 0.5], ["Ru", "2h", 0.5, 0.5, 0.1046], ["Ru", "2h", 0.5, 0.5, 0.3012], ["Ga", "2g", 0, 0, 0.2071], ["Ga", "2g", 0, 0, 0.4017]], "relaxed_in": "r²SCAN", "starting_structure": "a calculated one from the Alexandria database"}, "ground_state": {"method": "r²SCAN", "program": "dft", "energy_above_hull_meV_per_atom": 63, "magnetic_order": "none"}, "notes_on_the_results": {"notes": ["The plasma frequency is 6.37 eV in the ab plane and 3.33 along c, with a root mean square of 5.55. On their own k-mesh, these sums have 0.82 states per eV and atom at the Fermi level.", "The resistivity times λ is 6.71 × 10⁻¹⁶ Ω m² in the ab plane and 23.9 along c, with a harmonic mean of 8.82."]}, "run_times": {"this_property": ["r²SCAN single point with band energies (10 atoms, 324 k-points, bands at 70 k-points): 11 s on 4 vCPUs (AMD EPYC).", "r²SCAN single point with band energies, 4 runs (10 atoms, 324 k-points): from 11 s (bands at 156 k-points) to 18 s (bands at 320 k-points) on 16 vCPUs (AMD EPYC), summing to 53 s.", "BoltzTraP2, band interpolation and Boltzmann transport, 3 runs (10 atoms, 12 bands): from 7 s (70 irreducible k-points) to 9 s (387 irreducible k-points) on 4 vCPUs, summing to 25 s.", "Together these used 17 vCPU-minutes."]}}